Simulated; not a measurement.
{"formula": "MoO2", "space_group": "P4_2/mnm", "property": "pair of antisites", "of": {"defect": "Mo and O on each other's sites", "charge": 0}, "method": {"name": "r²SCAN+U (U = 2.7 eV on Mo) supercell, relaxed in a fixed cell", "program": "dft", "known_error": "It wasn't checked against measurement; in seven tests a larger cell changed it by up to 0.34 eV, and may change it by more where the two atoms aren't neighbours or leave their sites."}, "notes": ["DFT relaxed at least one pair, and any others may have been relaxed only by a learned potential (PET-OMat).", "The remaining notes are on the crystal's structure and ground state.", "r²SCAN+U can choose the wrong magnetic order, or give one to a crystal that really has none."], "caution": "The crystal's structure or ground state is in some doubt; see the notes after the results.", "structure": {"cell": {"a": 4.655, "c": 3.201}, "sites": [["Mo", "2a", 0, 0, 0], ["O", "4f", 0.3033, 0.3033, 0]], "relaxed_in": "r²SCAN+U (U = 2.7 eV on Mo)", "starting_structure": "a calculated one from the Materials Project"}, "values": {"energy_to_exchange_two_nearby_atoms_eV": null}, "ground_state": {"method": "r²SCAN+U", "program": "dft", "energy_above_hull_meV_per_atom": 0, "magnetic_order": "ferromagnetic"}, "notes_on_the_results": {"notes": ["Its energy isn't settled. No pair that was calculated stays exchanged: on relaxing, an atom goes back to its own site, or to another site of its element, or a like atom takes the site that it left.", "The remaining notes are on the crystal's structure and ground state.", "The crystal's relaxation moved far from the starting structure.", "The crystal's relaxation began in space group P2_1/c with 12 atoms in the primitive cell, and ended within 0.03 Å of the higher symmetry of space group P4_2/mnm.", "Learned potentials relaxed some other structures of this formula and put them higher, and DFT didn't calculate them, so one may still be lower.", "The crystal comes out as a metal with its U, which suits insulators: a U favours moments, and an order of charges or orbitals that would open a gap can be missed.", "A U works against bonds between atoms of Mo or W, and favours moments in their place: in our tests with r²SCAN, it removed the pairs of MoO₂'s measured structure, and took the real La₂Mo₂O₇ from 9 to 67 meV per atom above the hull. Here such atoms have moments and lie near enough to bond, so those moments, the structure and any gap may be false, and the crystal may seem more stable than it is."]}, "run_times": {"this_property": ["The learned potential PET-OMat, relaxations of a supercell with an antisite pair, 2 runs (72 atoms, 2 defect positions): 96 s to 1.8 min each on 16 vCPUs (Intel Xeon).", "r²SCAN+U relaxation in a fixed cell, with its SCF unconverged (72 atoms, 16 k-points, spin-polarised, 7 steps): 19 min on 16 vCPUs (AMD EPYC).", "r²SCAN+U relaxation in a fixed cell (72 atoms, 16 k-points, spin-polarised, 32 steps): 99 min on 32 vCPUs (AMD EPYC).", "r²SCAN+U relaxation in a fixed cell, 5 runs (72 atoms, 16 k-points, spin-polarised): from 4.7 min (4 steps) to 2.2 h (40 steps) on 16 vCPUs (AMD EPYC), summing to 4.1 h.", "r²SCAN+U single point, 7 runs (spin-polarised): from 1.7 min (12 atoms, 1,200 k-points) to 6.5 min (72 atoms, 16 k-points) on 16 vCPUs, summing to 29 min.", "r²SCAN+U single point (12 atoms, 96 k-points, spin-polarised): 8 s on 4 vCPUs (AMD EPYC).", "r²SCAN+U single point (72 atoms, 16 k-points, spin-polarised): 20 min on 32 vCPUs (Intel Xeon).", "r²SCAN+U single point, with its SCF unconverged (72 atoms, 16 k-points, spin-polarised): 17 min on 16 vCPUs (Intel Xeon).", "Together these used 148 vCPU-hours.", "Its runs, timed or not, include those on the perfect crystal."]}}